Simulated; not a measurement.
{"formula": "BeAs2", "space_group": "P2_1/c", "property": "electric field gradients and quadrupole couplings", "method": {"name": "r²SCAN", "program": "dft", "known_error": "In our tests on 74 crystals, 83 quadrupole couplings of various elements lay typically 10% from the measured ones, and within 25% four times in five, though small ones can be far off."}, "notes": ["The gradients are for atoms at rest. Vzz is the tensor's principal value of largest size. A coupling is the size of eQVzz/h, for the isotope's tabulated quadrupole moment Q (Stone, IAEA, INDC(NDS)-0833, 2021). A site's number counts its element's sites in the structure's order."], "values": {"sites": {"Be1": {"Vzz_1e21_V_per_m2": -0.096, "asymmetry": 0.22, "isotope": "9Be", "quadrupole_coupling_size_MHz": 0.123, "highest_NQR_line_MHz": 0.062}, "Be2": {"Vzz_1e21_V_per_m2": 0.076, "asymmetry": 0.39, "isotope": "9Be", "quadrupole_coupling_size_MHz": 0.097, "highest_NQR_line_MHz": 0.05}, "As1": {"Vzz_1e21_V_per_m2": -27.8, "asymmetry": 0.56, "Vzz_axis": "along c", "isotope": "75As", "quadrupole_coupling_size_MHz": 209, "highest_NQR_line_MHz": 110}, "As2": {"Vzz_1e21_V_per_m2": -26.3, "asymmetry": 0.54, "Vzz_axis": "at 28° to its shortest bond (to Be)", "isotope": "75As", "quadrupole_coupling_size_MHz": 198, "highest_NQR_line_MHz": 103}, "As3": {"Vzz_1e21_V_per_m2": -26.7, "asymmetry": 0.53, "Vzz_axis": "at 29° to its shortest bond (to Be)", "isotope": "75As", "quadrupole_coupling_size_MHz": 201, "highest_NQR_line_MHz": 105}, "As4": {"Vzz_1e21_V_per_m2": -26.3, "asymmetry": 0.52, "Vzz_axis": "at 27° to its shortest bond (to Be)", "isotope": "75As", "quadrupole_coupling_size_MHz": 198, "highest_NQR_line_MHz": 103}}}, "structure": {"cell": {"a": 8.656, "b": 7.284, "c": 7.528, "beta": 102.58}, "sites": [["Be", "4e", 0.0925, 0.2488, 0.3983], ["Be", "4e", 0.3852, 0.5955, 0.7214], ["As", "4e", 0.0465, 0.7472, 0.3865], ["As", "4e", 0.241, 0.5046, 0.4462], ["As", "4e", 0.2394, 0.5073, 0.9234], ["As", "4e", 0.3983, 0.5861, 0.224]], "relaxed_in": "r²SCAN", "starting_structure": "a guess, made by putting other elements into another crystal's structure, and relaxing or resizing it with learned potentials"}, "ground_state": {"method": "r²SCAN", "program": "dft", "energy_above_hull_meV_per_atom": 0, "magnetic_order": "none"}, "notes_on_the_results": {"notes": ["By Löwdin's projections, As1's p orbital along the axis of Vzz holds 1.33 electrons, and the two across it 1.00 each on average; As3's p orbital along the axis of Vzz holds 1.31 electrons, and the two across it 1.00 each on average; As4's p orbital along the axis of Vzz holds 1.32 electrons, and the two across it 1.00 each on average. These counts move charge from anions to cations, so they compare only between sites with like neighbours, and to about 0.03 electron. In our tests such counts followed large changes of a gradient, but not always those of about 10%.", "The remaining notes are on the crystal's structure and ground state.", "At its size, the gap in r²SCAN is typically 20 to 40% too narrow, by our tests, and can be under half the real one."]}, "run_times": {"this_property": ["r²SCAN single point with electric field gradients (24 atoms, 90 k-points): 6 s on 16 vCPUs (AMD EPYC).", "r²SCAN single point (24 atoms, 90 k-points): 32 s on 16 vCPUs (Intel Xeon).", "Together these used 10 vCPU-minutes."]}}